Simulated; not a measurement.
{"formula": "CuZn", "space_group": "Pm-3m", "property": "sound speeds, the Debye temperature, and rough estimates of the thermal conductivity", "method": {"name": "Christoffel's equation for sound, starting from the crystal as relaxed in OFR2", "program": "VASP 6.6.1", "run_in": "OFR2", "by_quantity": ["Debye temperature, longitudinal speed of sound, transverse speed of sound: OFR2, from the elastic constants"], "in_general": "The elastic constants, from strained cells in the ground state's own method, give the speeds and the Debye temperature. Cahill's model gives the conductivity of a glass, and Slack's formula a rough one for the crystal, with no scattering calculated and the anharmonicity guessed from Poisson's ratio. In our test on 51 measured crystals, with r²SCAN's elastic constants, Slack's was typically off by a factor of 2.6, either way. The ground state's own program gives the stresses. Our own scripts fit the elastic constants to them, and apply the published formulas."}, "values": {"longitudinal_sound_speed_of_a_polycrystal_in_km/s": 4.65, "shear_sound_speed_of_a_polycrystal_in_km/s": 2.05, "Debye_mean_of_the_sound_speeds_in_km/s": 2.02, "highest_sound_speed_in_any_direction_in_km/s": 5.55, "lowest_sound_speed_in_any_direction_in_km/s": 0.81, "acoustic_impedance_of_a_polycrystal_in_MRayl": 40.7, "Debye_temperature_from_the_elastic_constants_in_K": 261, "least_lattice_thermal_conductivity_at_300_K_by_Cahill's_model_in_W/(m_K)": 0.83, "lattice_thermal_conductivity_at_300_K_by_Slack's_formula_in_W/(m_K)": null}, "structure": {"cell": {"a": 2.903}, "sites": [["Cu", "1a", 0, 0, 0], ["Zn", "1b", 0.5, 0.5, 0.5]], "relaxed_in": "OFR2", "starting_structure": "a measured one from the Crystallography Open Database"}, "notes_on_the_results": {"notes": ["Sound, from the elastic constants by VASP's OFR2: in a polycrystal 4.65 km/s lengthwise and 2.05 in shear, from a bulk modulus of 141 GPa, a shear modulus of 36.7 GPa and a density of 8.75 g/cm³. Its acoustic impedance is 40.7 MRayl.", "The three waves' speeds in km/s are 4.12, 3.32 and 3.32 along a. Over all directions they range from 0.81 to 5.55.", "Debye temperature: 261 K, from a mean speed of 2.02 km/s, which is over the single crystal's directions and weights the slowest waves most.", "Cahill's model gives 0.83 W/(m K) at 300 K for the conductivity that its lattice would have as a glass, which is roughly the least that it could have.", "In OFR2 it is a metal, whose electrons carry and scatter heat, so Slack's estimate is left out."]}, "run_times": {"this_calculation": ["The learned potential PET-OMat, finite-difference Hessian to precondition DFT's relaxation, 2 runs (2 atoms): 1 s each on 4 vCPUs (AMD EPYC).", "VASP, OFR2 relaxation in a fixed cell for the elastic constants, 2 runs (2 atoms, 28×28×28 k-mesh, 1 step): 2.5 to 7.6 min each on 32 vCPUs.", "Together these used 5.4 vCPU-hours."]}}